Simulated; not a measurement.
{"formula": "LaYCo", "space_group": "P2_1/m", "property": "orbital make-up of the electronic states", "method": {"name": "r²SCAN, with Löwdin's projections of the states", "program": "our DFT code", "known_error": "In our tests on 61 crystals, our DFT code and VASP agreed within 0.05 eV on a centre and 1 point on a share nine times in ten, but another choice of orbitals often changes a share by 10 to 60% of itself, and typically moves a centre by 0.1 eV, or by 0.3 for an early metal's d and 0.7 for a metal's p."}, "notes": ["Our DFT code projects the states on free atoms' orbitals, made orthogonal by Löwdin's method, and our own script averages over energy, so counts and shares are approximate.", "A shell's centre is the mean energy of the middle 80% of its filled states, over all its element's atoms, and its marks are the means around their 10% and 90% points. Its count includes its share of the bonds, so a formally empty shell has one too.", "Energies are from the Fermi level, and states are counted down to −12 eV, or −17 for La 5d and Y 4d. A shell may have gaps between its marks, so its centre is a mean and needn't be a level. Weight in a distant band can pull a mark far out, and the centre too.", "Densities of states are of both spins, and are converged to about 5%, except beside narrow peaks and in dips. Those at the Fermi level are averaged over about 0.1 eV, so beside a steep edge they take in its tail.", "The rest of the states lies in shells that aren't named, such as most elements' outer s, or in no orbital, as between the atoms. Most metals' empty p shells aren't projected on, so their neighbours' counts and shares take in part of that weight.", "The d shells of La and Y are wide enough to take in part of the neighbours' states, so their weight in the filled states and at the Fermi level can be too high.", "The f shell of La is empty in the free atom, so its count is mixed in from other states, and its weight in the filled states and at the Fermi level depends much on the projection.", "The remaining notes are on the crystal's structure and ground state.", "r²SCAN puts the magnetic metals Cr, Fe and Co too low in energy beside many of their compounds, so one that has been made can seem unstable, most of all where that element is among its competing phases."], "values": {"filled_shells": {"La 5d": {"electrons_per_atom": 2.6, "centre_eV": -1.75, "lower_mark_eV": -3.0, "upper_mark_eV": -0.3}, "La 4f": {"electrons_per_atom": 0.2, "centre_eV": -1.39, "lower_mark_eV": -2.5, "upper_mark_eV": -0.3}, "Y 4d": {"electrons_per_atom": 1.9, "centre_eV": -1.43, "lower_mark_eV": -2.9, "upper_mark_eV": -0.3}, "Co 3d": {"electrons_per_atom": 7.9, "centre_eV": -1.62, "lower_mark_eV": -2.5, "upper_mark_eV": -0.9}}, "states_at_the_fermi_level_per_eV_per_atom": 1.07, "mean_states_per_eV_per_atom_in_ranges_from_the_fermi_level": {"−1.5 to 0 eV": 1.43, "−0.3 to 0 eV": 0.84, "0 to 0.3 eV": 1.07, "0 to 1.5 eV": 1.07}, "shares_at_the_fermi_level_percent": {"La 5d": 33, "Y 4d": 29, "Co 3d": 18, "La 4f": 4, "the rest": 16}, "states_at_the_fermi_level_per_eV_per_atom_of_its_element": {"La 5d": 1.07, "La 4f": 0.12, "Y 4d": 0.93, "Co 3d": 0.59}}, "structure": {"cell": {"a": 5.935, "b": 4.065, "c": 7.032, "beta": 110.22}, "sites": [["La", "2e", 0.0142, 0.25, 0.2917], ["Y", "2e", 0.5581, 0.25, 0.816], ["Co", "2e", 0.1408, 0.25, 0.9489]], "relaxed_in": "r²SCAN", "starting_structure": "a calculated one from the Alexandria database"}, "ground_state": {"method": "r²SCAN", "program": "our DFT code", "energy_above_hull_meV_per_atom": 90, "magnetic_order": "none"}, "notes_on_the_results": {"notes": ["Within 1.5 eV of the Fermi level the density of states, per eV and atom and averaged over about 0.1 eV, is highest (2.93) at −1.35 eV. It stays above half of that from −2.43 to −0.98 eV, which reaches beyond those 1.5 eV. Within 1.5 eV of the Fermi level it is lowest (0.61) at +0.55 eV.", "The remaining notes are on the crystal's structure and ground state.", "Another structure of this formula, one from Alexandria in space group Immm, lies 18 meV per atom below the crystal."]}, "run_times": {"this_property": ["Our DFT code, r²SCAN single point with density of states (6 atoms, 378 k-points, 1,920-point k-mesh for the density of states): 49 s on 16 vCPUs (Intel Xeon)."]}}